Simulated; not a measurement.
{"formula": "Ba3NiZn3", "space_group": "C2/m", "property": "orbital make-up of the electronic states", "method": {"name": "r²SCAN, with Löwdin's projections of the states", "program": "our DFT code", "known_error": "In our tests on 61 crystals, our DFT code and VASP agreed within 0.05 eV on a centre and 1 point on a share nine times in ten, but another choice of orbitals often changes a share by 10 to 60% of itself, and typically moves a centre by 0.1 eV, or by 0.3 for an early metal's d and 0.7 for a metal's p."}, "notes": ["Our DFT code projects the states on free atoms' orbitals, made orthogonal by Löwdin's method, and our own script averages over energy, so counts and shares are approximate.", "A shell's centre is the mean energy of the middle 80% of its filled states, over all its element's atoms, and its marks are the means around their 10% and 90% points. Its count includes its share of the bonds, so a formally empty shell has one too.", "In our tests against measurement (in arXiv:1505.05245 and arXiv:2007.11150), r²SCAN put the d states of Zn and Cd 1.6 to 3.2 eV too high.", "Energies are from the Fermi level, and states are counted down to −12 eV, or −17 for Ba 5p and Zn 3d. A shell may have gaps between its marks, so its centre is a mean and needn't be a level. Weight in a distant band can pull a mark far out, and the centre too.", "Densities of states are of both spins, and are converged to about 5%, except beside narrow peaks and in dips. Those at the Fermi level are averaged over about 0.1 eV, so beside a steep edge they take in its tail.", "The rest of the states lies in shells that aren't named, such as most elements' outer s, or in no orbital, as between the atoms. Most metals' empty p shells aren't projected on, so their neighbours' counts and shares take in part of that weight.", "The empty d shell of Ba is projected on for the shares, and not for the counts.", "The d shell of Ba is wide enough to take in part of the neighbours' states, so its weight at the Fermi level can be too high.", "These states are calculated without spin–orbit coupling, which would split Ba 5p."], "structure": {"cell": {"a": 12.285, "b": 4.354, "c": 16.489, "beta": 107.88}, "sites": [["Ba", "4i", 0.0188, 0, 0.3952], ["Ba", "4i", 0.1013, 0, 0.9191], ["Ba", "4i", 0.2509, 0, 0.2467], ["Ni", "4i", 0.2846, 0, 0.6106], ["Zn", "4i", 0.2949, 0, 0.4622], ["Zn", "4i", 0.3974, 0, 0.9147], ["Zn", "4i", 0.4431, 0, 0.7519]], "relaxed_in": "r²SCAN", "starting_structure": "a guess, made by putting other elements into a known structure and scaling its cell"}, "values": {"filled_shells": {"Ba 5p": {"electrons_per_atom": 6.0, "centre_eV": -14.19, "lower_mark_eV": -14.5, "upper_mark_eV": -13.9}, "Ni 3d": {"electrons_per_atom": 9.2, "centre_eV": -1.44, "lower_mark_eV": -2.0, "upper_mark_eV": -1.0}, "Zn 3d": {"electrons_per_atom": 10.0, "centre_eV": -7.32, "lower_mark_eV": -7.4, "upper_mark_eV": -7.2}}, "states_at_the_fermi_level_per_eV_per_atom": 0.63, "mean_states_per_eV_per_atom_in_ranges_from_the_fermi_level": {"−1.5 to 0 eV": 1.05, "−0.3 to 0 eV": 0.65, "0 to 0.3 eV": 0.76, "0 to 1.5 eV": 0.99}, "shares_at_the_fermi_level_percent": {"Ba 5d": 58, "Ni 3d": 9, "the rest": 33}, "states_at_the_fermi_level_per_eV_per_atom_of_its_element": {"Ba 5d": 0.85, "Ni 3d": 0.4, "Zn 3d": 0.005}}, "ground_state": {"method": "r²SCAN", "program": "our DFT code", "energy_above_hull_meV_per_atom": 67, "magnetic_order": "none"}, "notes_on_the_results": {"notes": ["Within 1.5 eV of the Fermi level the density of states, per eV and atom and averaged over about 0.1 eV, is highest (2.90) at −1.35 eV. It stays above half of that from −1.63 to −1.23 eV, which reaches beyond those 1.5 eV. Within 1.5 eV of the Fermi level it is lowest (0.46) at −0.70 eV."]}, "run_times": {"this_property": ["Our DFT code, r²SCAN single point with density of states, 2 runs (14 atoms, 9×9×9 k-mesh, 16×16×16 k-mesh for the density of states): 3.6 to 5.5 min each on 16 vCPUs (AMD EPYC).", "Of these, the runs added for the analysis of the shells (methods run: r²SCAN) used 58 vCPU-minutes.", "Of these, the runs added for the analysis of the Fermi level (methods run: r²SCAN) used 88 vCPU-minutes.", "A calculation may also rest on runs that weren't added for it."]}}